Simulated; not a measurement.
{"formula": "Na2CeAcSe4", "space_group": "P2/m", "property": "electric field gradients and quadrupole couplings", "method": {"name": "r²SCAN+rVV10", "program": "dft", "known_error": "In our tests on 74 crystals, none a known magnet or with a U, 83 quadrupole couplings lay typically 10% from the measured ones, but small ones can be far off, and in four salts with nearly degenerate d orbitals Fe's Mössbauer splittings were mostly 1.6 to 3 times too large."}, "notes": ["The gradients are for atoms at rest. Vzz is the tensor's principal value of largest size. A coupling is the size of eQVzz/h, for the isotope's tabulated quadrupole moment Q (Stone, IAEA, INDC(NDS)-0833, 2021). A site's number counts its element's sites in the structure's order.", "Spin–orbit coupling is left out, which can move the gradients at and beside Ce. In our tests it moved some heavy elements' by next to nothing, and Bi's in Bi₂Se₃ by over half.", "We haven't compared a gradient at Ac with measurement, so the known error doesn't cover it.", "The gradients are those of the magnetic state, whose order, uneven filling of the orbitals or slight distortion can give a site a gradient or an asymmetry that the structure's symmetry forbids. Where it makes a site's atoms differ, the largest is given. An NQR line leaves out the hyperfine field of that order, which would split it.", "The remaining notes are on the crystal's structure and ground state.", "r²SCAN leaves the 4f electron of trivalent Ce at the Fermi level, which can make an insulator a metal. A partly filled 4f shell has several states in r²SCAN, and a calculation can end in one that is up to 0.1 eV per atom above the lowest.", "r²SCAN+rVV10 can choose the wrong magnetic order, or give one to a crystal that really has none."], "caution": "Some of these results are doubtful; see the notes after them.", "values": {"sites": {"Na1": {"Vzz_1e21_V_per_m2": 0.063, "asymmetry": 0.98, "isotope": "23Na", "quadrupole_coupling_size_MHz": 0.159, "highest_NQR_line_MHz": 0.091}, "Na2": {"Vzz_1e21_V_per_m2": 0.113, "asymmetry": 0.56, "Vzz_axis": "along a", "isotope": "23Na", "quadrupole_coupling_size_MHz": 0.283, "highest_NQR_line_MHz": 0.149}, "Ce": {"Vzz_1e21_V_per_m2": null}, "Ac": {"Vzz_1e21_V_per_m2": 9.29, "asymmetry": 0.42}, "Se1": {"Vzz_1e21_V_per_m2": -2.1, "asymmetry": 0.46}, "Se2": {"Vzz_1e21_V_per_m2": 2.0, "asymmetry": 0.38}}}, "structure": {"cell": {"a": 7.319, "b": 4.393, "c": 7.618, "beta": 110.34}, "sites": [["Na", "1a", 0, 0, 0], ["Na", "1f", 0, 0.5, 0.5], ["Ce", "1e", 0.5, 0.5, 0], ["Ac", "1g", 0.5, 0, 0.5], ["Se", "2m", 0.258, 0, 0.7611], ["Se", "2n", 0.253, 0.5, 0.2414]], "relaxed_in": "r²SCAN+rVV10", "starting_structure": "a calculated one from the Alexandria database"}, "ground_state": {"method": "r²SCAN+rVV10", "program": "dft", "energy_above_hull_meV_per_atom": 6, "magnetic_order": "antiferromagnetic", "kind_of_order_is_decided_in_this_method": false}, "notes_on_the_results": {"notes": ["In 10²¹ V/m², Vzz comes out as +2.73 (asymmetry 0.02) at Ce. That isn't given as a value, since the f shell may be partly filled, and this calculation can't be relied on for which of its orbitals are filled.", "Where the asymmetry is near 1, Vzz's sign and axis say little.", "The remaining notes are on the crystal's structure and ground state.", "The magnetic order is undecided, since the lowest states are too close to rank with confidence.", "The gap depends on the order: in r²SCAN+rVV10 and on the same k-points, another state, with a net moment of 1.0 μB per formula unit, has a gap that is 0.09 eV narrower.", "Beside the open 4f shell of trivalent Ce, the gap in r²SCAN+rVV10 usually opens at the 4f levels, and one of this size was typically a third of HSE06's in our tests."]}, "run_times": {"this_property": ["r²SCAN+rVV10 single point with electric field gradients (16 atoms, 90 k-points, spin-polarised): 87 s on 16 vCPUs (Intel Xeon)."]}}